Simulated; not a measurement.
{"formula": "CuAlS2", "space_group": "I-42d", "property": "relaxed structure and ground state", "method": {"name": "BLYP", "program": "dft", "in_general": "The crystal is relaxed with density functional theory in a plane-wave PAW code, using BLYP, a GGA functional, with spin. DFT starts from a learned potential's guess (PET-MAD or PET-OMat) where that lies near the starting structure, and from the starting structure too where the guess goes far. A few collinear magnetic orders are tried wherever a moment survives, and the relaxation keeps the starting symmetry unless such an order lowers it. All this is at 0 K, for perfectly ordered crystals, without zero-point energy, spin–orbit coupling, a Hubbard U or long-range dispersion forces."}, "structure": {"cell": {"a": 5.436, "c": 10.689}, "sites": [["Cu", "4a", 0, 0, 0], ["Al", "4b", 0, 0, 0.5], ["S", "8d", 0.2625, 0.25, 0.125]], "relaxed_in": "BLYP", "starting_structure": "a measured one from the Crystallography Open Database", "before_relaxation": {"space_group": "I-42d", "cell": {"a": 5.334, "c": 10.444}, "sites": [["Cu", "4a", 0, 0, 0], ["Al", "4b", 0, 0, 0.5], ["S", "8d", 0.268, 0.25, 0.125]]}}, "values": {"volume_Å3_per_atom": 19.74, "density_g_per_cm3": 3.25, "formation_energy_eV_per_atom": -0.954, "band_gap_eV": 1.49, "least_direct_gap_eV": 1.49, "magnetic_order": "none"}, "measured": ["Measured at an unlisted temperature: a = 5.334 Å and c = 10.444 Å (Brandt et al., Solid State Communications, 1973; COD 9009930). The relaxed volume is 6.3% larger. In the measured cell, the relaxed fractional coordinates put every atom within 0.03 Å of its measured place."], "notes_on_the_results": {"notes": ["Relaxed CuAlS₂: space group I-42d, 8 atoms in the primitive cell, 19.74 Å³ per atom, 3.25 g/cm³", "Neighbours: Cu has 4 S at 2.38 Å [CuS₄ tetrahedron]. Al has 4 S at 2.30 Å [AlS₄ tetrahedron]. S has 2 Al at 2.30 Å and 2 Cu at 2.38 Å. The shortest Cu–Cu distance is 3.81 Å, Cu–Al 3.81 Å and Al–Al 3.81 Å.", "Formation energy: −0.954 eV per atom, from fcc Cu (space group Fm-3m), fcc Al (space group Fm-3m) and orthorhombic S₈ (space group Fddd).", "Magnetism: no moments survive from a start with parallel spins.", "Band gap (BLYP): 1.49 eV, direct, at Γ."]}, "run_times": {"this_calculation": ["BLYP single point, 2 runs (8 atoms): 4 s (75 k-points, spin-polarised) and 6 s (245 k-points) on 4 vCPUs.", "BLYP relaxation (8 atoms, 75 k-points, 6 steps): 8 s on 4 vCPUs (AMD EPYC).", "BLYP single point with band energies, 2 runs (8 atoms, 75 k-points): 2 s (bands at 3 k-points) and 6 s (bands at 61 k-points) on 4 vCPUs (AMD EPYC).", "Together these used 1.7 vCPU-minutes."]}}